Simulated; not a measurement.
{"property": "core-level binding energies and their shifts (XPS)", "surface": "bare W(110)", "species": "O3 (ozone), after a reaction on the surface. It is split into 3 × O (bonded to the surface's W). Within the adsorbate 2 O–O bonds opened.", "structure_from": "r²SCAN+rVV10 in our DFT code relaxed it, after a search with a learned potential. That search was for the whole adsorbate and met this product on the way, so other products may lie lower, and the barrier to it wasn't calculated. In that functional it lies at -15.31 eV from the clean slab and the free adsorbate.", "series": ["Core levels of the products of the adsorption of oxidants on bare W(110), changing the oxidant", "Core levels of the products of the adsorption of O3 on the close-packed faces of bare metals, changing the metal", "Core levels of the products of the adsorption of O3 on the metals, nitrides and oxides that meet in selective deposition, changing the surface"], "slab": "The slab was cut from the bulk crystal, with 4 atomic layers. The lowest 2 are held at the bulk's places. Here its cell has 64 W and 3 O in all, on 1.13 nm², which makes 0.88 of the added species per nm².", "definition": "A binding energy is the energy that takes one electron out of that atom's core shell, with the other electrons relaxed and the nuclei held, as in the main line of an X-ray photoelectron spectrum (XPS). It counts from the Fermi level. For a shift from a gas, the clean face's work function is added. A shift is this line less the other, so that a positive one is a higher binding energy. Its initial-state part is the change in the depth of the shell's Kohn–Sham level without a hole, and its final-state part is the rest, which is negative where the hole is better screened. Satellites, multiplets and vibrations are left out.", "method": "Plane-wave PAW DFT in VASP 6.6.1, in r²SCAN, RPBE and PBEsol, all on that one structure, with a cutoff of 450 eV, real-space projectors, Gaussian smearing of 0.15 eV, a Γ-centred 3×3 mesh, and the Coulomb kernel cut off across the vacuum. The PAW files are W_sv_GW and O. Each energy is the difference of two self-consistent total energies, with and without the hole (ΔSCF). The hole is spherical and has no spin, and the rest of the core is frozen. The runs have no spin. The electron goes to the Fermi level. Our own classical correction, for a charge and its mirror image with the calculated dipole, takes out the repulsion of the hole's periodic images. Charges are Bader's, from critic2, and count the hole's own. They're only a rough guide to a shift, since a hole makes its atom's basin swell, and the border between two atoms of one element moves easily. So a species' gain of Bader electrons overstates what the hole draws from the slab, most of all where its atom is bonded to the surface. A bond here is a distance within about 0.4 Å of the sum of two covalent radii.", "scale": "The calculation gives only differences, so each functional is made to match one measured line of each element, which no shift depends on: O 1s at 539.9 eV in H2O gas (as given by Ozaki et al., 2016); W 4f7/2 at 31.4 eV from the Fermi level in tungsten (as given by the X-Ray Data Booklet).", "known_errors": "Our lab check was on faces of metals, clean and with atoms or small molecules. r²SCAN missed 19 measured shifts of the substrate's own top atoms by 0.07 eV on average, or 20% of their mean size (RPBE by 0.06 eV and PBEsol by 0.06 eV), and by 0.1 at most, and had the right sign in 15 of the 15 of 0.2 eV or more. It missed 34 binding energies by 0.20 eV on average, or 0.05% (RPBE by 0.26 eV and PBEsol by 0.27 eV), and by 0.7 at most. In a change of those from one species or surface to another it missed by 0.29 eV, or 23% of the changes' mean size. That met our own marks. It had no case like this one, with such a species on this sort of substrate, so these values' errors may be larger. On the molecules by which we chose the PAW files, r²SCAN's shifts differed on average from those of all-electron PySCF, whose whole core relaxes, by 0.03 eV for O (2%; 8 molecules; 0.05 eV in the final-state part alone) and 0.07 eV for W (1%; 4 molecules; 0.03 eV in the final-state part alone). In tests on Al, Cu or Ru, a line moved by 0.02 eV on average and 0.07 at most with the holes twice as far apart, at the same coverage (6 holes, in PBEsol); by 0.01 eV on average and 0.02 at most with a finer k-mesh (6 holes, in PBEsol); by 0.04 eV on average and 0.14 at most with a cutoff of 600 eV and exact projectors (6 holes, in r²SCAN). At the top of a tall species the holes' distance moved one by 0.11 eV. No thicker slab of a metal was tested. No shift of a surface species from a free molecule was checked against measurements, and such a one also has the error of the face's vacuum level. The lines are for this coverage, and include the field of the species in the other cells. In three PBEsol tests outside metals, a quarter of the coverage moved a line by 0.14 to 0.37 eV, or 14 to 27% of the species' change to the vacuum level. A line also depends on its structure: bonds 0.02 Å shorter moved one molecule's Hf 4f by 0.22 eV.", "substrate": {"about": "Its own lines are of a hole in a supercell of 64 atoms of the bulk crystal, at the slab's calculated lattice. The scales' crystals have lattices of their own, so even a pure metal's line can differ a little from the one that sets its scale.", "binding_energy_eV": {"W 4f7/2": {"r²SCAN": 31.39, "RPBE": 31.39, "PBEsol": 31.39}}, "clean_face's_work_function_eV": {"r²SCAN": 4.92, "RPBE": 4.68, "PBEsol": 4.92}, "work_function_with_the_species_in_r²SCAN_eV": 4.95}, "lines": [{"line": "O 1s", "atom": "O1", "which_is": "O, bonded to 3 W of the surface", "atoms_like_it_with_itself": 3, "bond_lengths_ang": {"surface W": [2.03, 2.04, 2.07]}, "height_over_the_clean_face's_outermost_heavy_atom_ang": 1.2, "binding_energy_eV": {"r²SCAN": 530.5, "RPBE": 530.58, "PBEsol": 530.77}, "shifts": [{"from": "free O3's O bonded to O", "eV": {"r²SCAN": -6.34, "RPBE": -6.31, "PBEsol": -6.09}, "initial-state_part_in_r²SCAN_eV": -1.77, "final-state_part_in_r²SCAN_eV": -4.57}], "in_r²SCAN": {"bader_charge_without_and_with_the_hole_e": [-1.14, -0.77], "species'_gain_of_bader_electrons_with_the_hole": 0.64, "range_of_the_like_atoms'_initial-state_shifts_from_this_one_eV": [-0.05, 0.06], "correction_for_the_hole's_images_already_included_eV": 0.0}}, {"line": "W 4f7/2", "atom": "W2", "which_is": "surface W bonded to 10 W, and to 2 O of the species", "atoms_like_it_with_itself": 2, "bond_lengths_ang": {"W": "2.68 to 3.20", "species O": [2.07, 2.09]}, "height_over_the_clean_face's_outermost_heavy_atom_ang": 0.1, "binding_energy_eV": {"r²SCAN": 31.64, "RPBE": 31.61, "PBEsol": 31.62}, "shifts": [{"from": "the substrate's own line", "eV": {"r²SCAN": 0.25, "RPBE": 0.22, "PBEsol": 0.22}, "initial-state_part_in_r²SCAN_eV": 0.37, "final-state_part_in_r²SCAN_eV": -0.12}], "in_r²SCAN": {"bader_charge_without_and_with_the_hole_e": [0.6, 0.06], "correction_for_the_hole's_images_already_included_eV": 0.0}}, {"line": "W 4f7/2", "atom": "W3", "which_is": "surface W bonded to 10 W, and to O of the species", "atoms_like_it_with_itself": 5, "bond_lengths_ang": {"W": "2.67 to 3.20", "species O": [2.03]}, "height_over_the_clean_face's_outermost_heavy_atom_ang": 0.0, "binding_energy_eV": {"r²SCAN": 31.48, "RPBE": 31.45, "PBEsol": 31.46}, "shifts": [{"from": "the substrate's own line", "eV": {"r²SCAN": 0.08, "RPBE": 0.06, "PBEsol": 0.07}, "initial-state_part_in_r²SCAN_eV": 0.26, "final-state_part_in_r²SCAN_eV": -0.18}], "in_r²SCAN": {"bader_charge_without_and_with_the_hole_e": [0.36, -0.18], "range_of_the_like_atoms'_initial-state_shifts_from_this_one_eV": [-0.22, 0.04], "correction_for_the_hole's_images_already_included_eV": 0.0}}], "agreement_of_the_functionals": {"shifts_whose_sign_they_agree_on": 2, "shifts_whose_sign_they_disagree_on": 0, "other_shifts_within_0.1_eV_of_zero_in_one_or_more": 1, "their_mean_span": "0.10 eV, or 4% of the shifts' mean size"}, "clean_face's_top_atoms'_binding_energies_in_r²SCAN_eV": ["W bonded to 10 W, 0.0 Å deep: 31.16", "W bonded to 14 W, 2.2 Å deep: 31.40"], "structure": {"about": "In Å, with z along the outward normal. The atoms with lines are numbered, and the rest of the species and the slab's nearest atoms follow.", "cell_ang": [[10.951, 0.0, 0.0], [-3.65, 10.325, 0.0], [0.0, 0.0, 18.0]], "atoms": ["O1 0.00 0.00 0.00", "W2 -0.48 4.23 -1.14", "W3 -3.34 4.36 -1.16", "O -0.97 2.56 0.01", "O -1.90 5.18 0.01", "W 0.45 1.67 -1.14", "W -1.43 -0.85 -1.15", "W -2.43 1.79 -1.18", "W 1.36 -0.95 -1.20", "W -1.44 6.83 -1.15", "W -6.01 4.30 -1.21", "W 2.21 4.28 -1.23", "W -1.43 3.00 -3.35", "W -2.34 5.57 -3.37", "W -4.27 6.92 -1.26", "W -4.18 3.00 -3.38", "W 0.39 5.58 -3.38", "W -5.09 5.57 -3.38", "W 1.31 2.99 -3.39", "W 1.30 6.86 -1.23", "W -5.09 1.72 -1.21", "W -0.52 0.42 -3.35"]}, "run_times": ["the ground state of a slab in VASP, in PBEsol and then RPBE and then r²SCAN (67 atoms): 5,726 s on 16 vCPUs (AMD EPYC).", "a core hole of a slab in VASP, in PBEsol and then RPBE and then r²SCAN, 3 runs (67 atoms): 4,167 to 8,661 s each on 16 vCPUs (AMD EPYC)."]}